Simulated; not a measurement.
{"film": "densified amorphous SiO₂", "guest": "Rb", "method": "Plane-wave PAW DFT in our DFT code, at Γ, in fixed periodic cells with one added atom of the guest. Many starts were proposed by a learned potential, and r²SCAN found every structure here, with a cutoff of 330 eV, coarse grids and a held total spin. Energies are single points at those structures, with a free spin and the program's search for lower electronic states, in r²SCAN, r²SCAN+rVV10 and PBEsol at 570 eV, and in HSE06 and DD-PBE0 at 510 eV. (The cutoffs are smooth, and the program's warnings quote their upper ends, 10% higher.) Another method may prefer another site, spin or path than r²SCAN's. DD-PBE0 is PBE0 with 1/ε∞ of exact exchange, here 0.43. A full shell with a wide gap was tested for a magnetic state only in r²SCAN. There is no spin–orbit coupling, and no thermal or zero-point term. A cell's highest filled and lowest empty Kohn–Sham levels are given where they lie at the guest, shifted for its images, which can put them outside the gap.", "cells": "The film is modelled by 5 periodic cells, with no surface, which were chosen from 12 for a low energy and a wide gap. Each was built from chosen groups, with no dangling bond, by Wooten, Winer and Weaire's bond switching on our own rough springs, at a chosen 2.7 g/cm³, so its chemistry is assumed, and a deposited film has more defects. The learned potential PET-MAD-S 1.6 then relaxed each, with or without a brief anneal, and kept whichever of 40 or more local disturbances lowered it, and r²SCAN+rVV10 relaxed it to zero stress. This record uses 2 of them.", "check_against_measurements": "We found no measured energy of solution or charge level to check these against. Ten ions' bonds in silica, two silicate glasses and As₂Se₃ were a mean of 3.7% from those in X-ray absorption, and mostly too long, which missed our mark of 3%. The measured ions have compensating charges nearby, which these lack, and six are in a glass of another composition.", "known_errors": "Cells scatter by a median 0.14 eV, and in 10 trials another seed's first search moved the stablest energy by a mean of 0.15 eV (each about 6% of a typical one), and at worst by 0.65 eV. In cells four times as large, 9 energies at charge +1 moved by a mean of 0.02 eV (about 1%), 16 at +2 by 0.10 eV (2%), and 10 at higher charges by 0.25 eV (5%), and at worst by 0.53 eV. About a tenth of charged sites have a potential that is centred away from the guest, and can be further off. VASP's r²SCAN, at the same structures, differed from 21 energies of solution by a mean of 0.04 eV (1.5%). A search twice as hard found a site over 0.1 eV lower for 16 of 81 charges, and ended that much higher for 3. Real films have rarer and deeper sites, and other defects, than a few small cells do, and their density may differ.", "film_alone": {"atoms_in_a_cell": {"Si": 40, "O": 80}, "density_g_per_cm3": 2.57, "r²SCAN_permittivity_at_Γ_as_a_median_of_three_cells": {"static": 4.32, "optical": 2.33}, "gap_at_Γ_eV": {"r²SCAN": 6.37, "r²SCAN+rVV10": 6.26, "PBEsol": 5.62, "HSE06": 7.54, "DD-PBE0": 10.23}}, "definitions": "An energy of solution is that of moving one atom from its own crystal (bcc Rb, relaxed in each semilocal method on a dense mesh), or from the vacuum, to the lowest site found in a cell. Any electrons go to or from the middle of that method's gap. A real contact sets another Fermi level, and each eV higher adds the charge × 1 eV, so a negative energy needn't mean that the metal dissolves. A charge is the whole cell's, and needn't be the guest's oxidation state. Its images are corrected by Kumagai and Oba's scheme. Charges from 0 to +1 were tried. A learned potential relaxed over 100 starts in a cell, in its voids and its bonds, and at each charge r²SCAN relaxed the lowest few and some others. The guest replaces no atom, so a slow reaction with the film could end lower. A charge has values only if r²SCAN leaves no loose electron, hole or spin in the film in at least half of the cells, though the film's own bonds may take up or give a pair of electrons. A level under 0 or over the gap lies in a band. Two of the film's atoms count as bonded up to 0.33 Å over their covalent radii's sum, unless both are Si, Ge, B or P and they share two or more N, O or C neighbours. A bond is listed as broken or made only if their distance also changes by over 0.5 Å, and a metal's contacts with metals, Si or Ge aren't listed.", "stablest_charge_at_mid-gap": {"r²SCAN": "+1", "r²SCAN+rVV10": "+1", "PBEsol": "+1", "HSE06": "+1", "DD-PBE0": "+1"}, "its_mean_energy_of_solution_eV": {"from_its_crystal": {"r²SCAN": -2.33, "r²SCAN+rVV10": -2.62, "PBEsol": -2.13}, "from_the_free_atom": {"r²SCAN": -3.07, "r²SCAN+rVV10": -3.44, "PBEsol": -2.96, "HSE06": -3.03, "DD-PBE0": -3.41}}, "references'_moments_μB": {"the_free_atom": 1.0}, "methods_agree_on": {"the_sign_from_its_crystal": true, "the_sign_from_the_free_atom": true}, "by_charge": {"+1": {"mean_from_its_crystal_eV": {"r²SCAN": -2.33, "r²SCAN+rVV10": -2.62, "PBEsol": -2.13}, "mean_from_the_free_atom_eV": {"r²SCAN": -3.07, "r²SCAN+rVV10": -3.44, "PBEsol": -2.96, "HSE06": -3.03, "DD-PBE0": -3.41}, "r²SCAN_lowest_sites": {"cell 1": {"from_its_crystal_eV": -2.05, "charge_correction_in_that_eV": 0.44, "film's_bonds_changed": "none", "neighbours_Å": "O 2.71, O 2.78, O 2.78, O 2.86, O 2.93, O 3.02, O 3.30, O 3.34, O 3.40", "guest's_Bader_charge_e": 0.89, "cell's_moment_μB": 0, "atoms_within_3.6_Å_of_the_guest_xyz": "O -2.47 -0.66 0.90; O 1.84 1.48 -1.47; O 2.31 -1.55 0.07; O 0.79 -1.73 2.14; O -1.82 -1.79 -1.44; O 1.44 2.53 0.82; Si -3.02 -1.17 -0.56; O -0.54 1.59 -2.84; O -1.84 1.31 2.46; Si 0.73 2.42 -2.26; O 1.66 -1.63 -2.48; Si 2.63 2.21 -0.23; Si 2.00 -2.50 1.35; O 0.06 3.37 -1.12"}, "cell 2": {"from_its_crystal_eV": -2.6, "charge_correction_in_that_eV": 0.45, "film's_bonds_changed": "none", "neighbours_Å": "O 3.00, O 3.02, O 3.04, O 3.13, O 3.24, O 3.31, O 3.34, O 3.42", "guest's_Bader_charge_e": 0.92, "cell's_moment_μB": 0, "atoms_within_3.6_Å_of_the_guest_xyz": "O 0.66 2.92 0.20; O -1.33 2.09 1.73; O -0.08 -2.74 -1.33; O -3.10 -0.43 -0.01; O 0.60 -0.94 3.04; O 2.62 0.49 1.97; O -0.29 -0.83 -3.22; O -1.00 1.63 -2.83; O 2.63 -0.67 -2.32; O 1.61 1.72 -2.70"}}}}, "charges_with_no_value": {"0": "In r²SCAN an electron lies in the film, away from the guest, in most or all of the cells."}, "run_times": ["the guest's starting places, by geometry alone, 2 runs: 9 to 13 s each on 4 vCPUs (AMD EPYC 9755).", "relaxations with a learned potential, and not DFT, 8 runs (121 atoms): 6 to 52 s each on one shared H100.", "relaxations at each charge, in r²SCAN at the searches' cutoff, in our DFT code, 2 runs (121 atoms): 31 to 43 s each on one H100.", "single points in r²SCAN, then r²SCAN+rVV10, then PBEsol, with the search for lower states, in our DFT code, 4 runs (120 to 121 atoms): 51 to 110 s each on 8 vCPUs (AMD EPYC, AMD EPYC 9755).", "single points in HSE06, then DD-PBE0, with the search for lower states, in our DFT code, 2 runs (120 atoms): 13 to 21 s each on one H200.", "single points in HSE06, then DD-PBE0, with the search for lower states, in our DFT code, 2 runs (121 atoms): 14 to 24 s each on one H100.", "relaxations of the film with the guest taken out, in r²SCAN at the searches' cutoff, in our DFT code, 2 runs (120 atoms): 50 to 51 s each on 4 vCPUs (AMD EPYC 9755).", "the free atom in r²SCAN, in our DFT code (1 atoms): 24 s on 8 vCPUs (AMD EPYC).", "the free atom in r²SCAN+rVV10, in our DFT code (1 atoms): 31 s on 8 vCPUs (AMD EPYC).", "the free atom in PBEsol, in our DFT code (1 atoms): 10 s on 8 vCPUs (AMD EPYC).", "the free atom in HSE06, in our DFT code (1 atoms): 27 s on 8 vCPUs (AMD EPYC).", "the free atom in DD-PBE0, in our DFT code (1 atoms): 60 s on 8 vCPUs (AMD EPYC 9755).", "the guest's own crystal, relaxed in r²SCAN, in our DFT code (1 atoms): 12 s on 8 vCPUs (AMD EPYC).", "the guest's own crystal, relaxed in r²SCAN+rVV10, in our DFT code (1 atoms): 15 s on 8 vCPUs (AMD EPYC).", "the guest's own crystal, relaxed in PBEsol, in our DFT code (1 atoms): 9 s on 8 vCPUs (AMD EPYC)."]}